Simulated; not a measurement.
{"formula": "ScSbTe3", "space_group": "Pnma", "property": "phonon spectrum", "method": {"name": "harmonic phonons by finite displacements in r²SCAN+rVV10", "program": "The DFT code for the forces and phonopy 4.13 for the interpolation, with our own scripts for the force constants and sums", "known_error": "In our tests of r²SCAN on insulators without moments, the highest optical frequency at Γ, without any longitudinal shift, was typically 1.3% from the measured one (91 crystals) and the entropy at 298 K 1.2% (62), with nine in ten within about 6 and 4%, but one soft polar mode was 30% too low."}, "notes": ["The force constants are from frozen waves at 8 distinct wavevectors, on a superlattice that is at least 8 Å across. One 10.5 Å across wasn't run, since it might have passed our limits on one calculation's memory, time or number of runs.", "The LO–TO splitting is from Born charges and ε∞ found by perturbation theory with r²SCAN.", "The optical frequencies at Γ are without the shift of the longitudinal modes.", "The sums over the modes are given whether or not the crystal survives to each temperature, and leave out anharmonicity and thermal expansion.", "An instability between the calculated wavevectors could be missed, as could a weak one to a uniform strain.", "The Debye temperature is that of a Debye spectrum with the same mean frequency, and can lie far from the usual one, which rests on the sound waves.", "The dispersion's lines are in the reciprocal axes of the conventional cell, and run from Γ up to the wave that doubles the primitive cell. A point with * is interpolated, which is least sure for the lowest branches, and can make a real mode imaginary. At ζ = 0 the longitudinal modes have their shift for that direction. On a superlattice under 10 Å across, a low mode with * can be off by half or more, as one was in our test of HfVGe.", "Wavevectors q are in the reciprocal axes of the conventional cell.", "The values leave out spin–orbit coupling.", "The remaining notes are on the crystal's structure and ground state.", "Without spin–orbit coupling, a narrow gap in r²SCAN+rVV10 of a compound of Sb, Te, Hg or Tl can be too wide as well as too narrow.", "With spin–orbit coupling a gap in r²SCAN+rVV10 is usually too narrow, so it needn't be nearer the real one than the gap without."], "caution": "Some of these results are doubtful; see the notes after them.", "values": {"has_imaginary_modes": false, "highest_frequency_cm-1": 258, "optical_frequencies_at_gamma_cm-1": [22, 24, 29, 33, 41, 44, 44, 46, 49, 52, 53, 54, 55, 57, 63, 63, 63, 75, 79, 85, 87, 88, 90, 91, 92, 99, 100, 104, 108, 115, 117, 126, 129, 132, 132, 133, 134, 140, 141, 142, 150, 167, 167, 168, 170, 172, 172, 174, 175, 204, 204, 211, 211, 236, 242, 251, 255], "highest_longitudinal_frequency_at_gamma_cm-1": 258, "frequencies_at_zone_boundary_cm-1": {"q = (0, 0, 1/2)": [15, 15, 16, 16, 25, 25, 39, 39, 42, 42, 49, 49, 53, 53, 55, 55, 61, 61, 63, 63, 77, 77, 86, 86, 87, 87, 92, 92, 100, 100, 107, 107, 115, 115, 128, 128, 132, 132, 133, 133, 141, 141, 151, 151, 167, 167, 169, 169, 172, 172, 175, 175, 204, 204, 211, 211, 240, 240, 256, 256], "q = (1/2, 0, 1/2)": [20, 20, 24, 24, 29, 29, 37, 37, 43, 43, 48, 48, 52, 52, 52, 52, 60, 60, 63, 63, 69, 69, 89, 89, 89, 89, 91, 91, 102, 102, 105, 105, 118, 118, 128, 128, 133, 133, 133, 133, 141, 141, 144, 144, 169, 169, 172, 172, 174, 174, 174, 174, 211, 211, 221, 221, 239, 239, 255, 255], "q = (1/2, 0, 0)": [22, 22, 27, 27, 29, 29, 38, 38, 40, 40, 46, 46, 47, 47, 52, 52, 63, 63, 63, 63, 69, 69, 89, 89, 90, 90, 91, 91, 101, 101, 105, 105, 117, 117, 128, 128, 133, 133, 133, 133, 141, 141, 143, 143, 169, 169, 172, 172, 174, 174, 175, 175, 211, 211, 221, 221, 239, 239, 253, 253], "q = (0, 1/2, 0)": [37, 37, 38, 38, 52, 52, 54, 54, 60, 60, 63, 63, 65, 65, 67, 67, 83, 83, 86, 86, 90, 90, 92, 92, 96, 96, 98, 98, 102, 102, 103, 103, 119, 119, 121, 121, 133, 133, 133, 133, 143, 143, 145, 145, 148, 148, 150, 150, 177, 177, 177, 177, 200, 200, 201, 201, 240, 240, 241, 241], "q = (0, 1/2, 1/2)": [38, 38, 38, 38, 52, 52, 54, 54, 59, 59, 63, 63, 65, 65, 67, 67, 83, 83, 85, 85, 91, 91, 93, 93, 96, 96, 98, 98, 100, 100, 104, 104, 119, 119, 121, 121, 133, 133, 134, 134, 143, 143, 145, 145, 148, 148, 150, 150, 177, 177, 177, 177, 200, 200, 200, 200, 240, 240, 241, 241], "q = (1/2, 1/2, 0)": [38, 38, 38, 38, 55, 55, 55, 55, 60, 60, 60, 60, 66, 66, 66, 66, 80, 80, 80, 80, 94, 94, 94, 94, 97, 97, 97, 97, 102, 102, 102, 102, 119, 119, 119, 119, 133, 133, 133, 133, 144, 144, 144, 144, 152, 152, 152, 152, 177, 177, 177, 177, 200, 200, 200, 200, 240, 240, 240, 240], "q = (1/2, 1/2, 1/2)": [38, 38, 38, 38, 55, 55, 55, 55, 61, 61, 61, 61, 65, 65, 65, 65, 80, 80, 80, 80, 94, 94, 94, 94, 97, 97, 97, 97, 102, 102, 102, 102, 119, 119, 119, 119, 133, 133, 133, 133, 144, 144, 144, 144, 152, 152, 152, 152, 177, 177, 177, 177, 200, 200, 200, 200, 240, 240, 240, 240]}, "dispersion_cm-1": {"(ζ, 0, 0)": {"ζ = 0": [0, 0, 0, 22, 24, 29, 33, 41, 44, 44, 46, 49, 52, 53, 55, 56, 57, 63, 63, 63, 76, 79, 85, 87, 88, 90, 91, 92, 99, 100, 104, 108, 115, 117, 126, 129, 132, 132, 133, 134, 140, 141, 142, 150, 167, 168, 170, 172, 172, 174, 175, 175, 204, 211, 211, 231, 236, 242, 251, 256], "ζ = 1/4*": [12, 16, 21, 21, 27, 28, 37, 40, 41, 42, 45, 48, 50, 51, 55, 56, 56, 61, 63, 63, 74, 75, 86, 88, 88, 91, 91, 91, 99, 103, 103, 107, 116, 117, 127, 129, 132, 133, 133, 133, 139, 143, 143, 147, 168, 169, 172, 172, 172, 174, 175, 175, 208, 211, 212, 228, 237, 241, 252, 255], "ζ = 1/2": [22, 22, 27, 27, 29, 29, 38, 38, 40, 40, 46, 46, 47, 47, 52, 52, 63, 63, 63, 63, 69, 69, 89, 89, 90, 90, 91, 91, 101, 101, 105, 105, 117, 117, 128, 128, 133, 133, 133, 133, 141, 141, 143, 143, 169, 169, 172, 172, 174, 174, 175, 175, 211, 211, 221, 221, 239, 239, 253, 253]}, "(0, ζ, 0)": {"ζ = 0": [0, 0, 0, 22, 24, 29, 33, 41, 44, 44, 46, 49, 52, 53, 54, 55, 59, 63, 63, 63, 75, 79, 85, 88, 88, 90, 91, 92, 99, 100, 104, 108, 115, 117, 126, 129, 132, 133, 134, 140, 141, 142, 142, 150, 167, 167, 168, 170, 172, 174, 175, 204, 204, 207, 211, 211, 236, 242, 251, 255], "ζ = 1/4*": [24, 29, 35, 35, 36, 37, 42, 44, 49, 52, 54, 58, 63, 66, 66, 70, 70, 72, 78, 78, 86, 87, 88, 88, 93, 94, 97, 97, 99, 101, 101, 105, 114, 115, 120, 123, 134, 135, 140, 141, 143, 144, 146, 147, 155, 155, 156, 156, 183, 184, 193, 198, 200, 200, 202, 203, 233, 234, 243, 245], "ζ = 1/2": [37, 37, 38, 38, 52, 52, 54, 54, 60, 60, 63, 63, 65, 65, 67, 67, 83, 83, 86, 86, 90, 90, 92, 92, 96, 96, 98, 98, 102, 102, 103, 103, 119, 119, 121, 121, 133, 133, 133, 133, 143, 143, 145, 145, 148, 148, 150, 150, 177, 177, 177, 177, 200, 200, 201, 201, 240, 240, 241, 241]}, "(0, 0, ζ)": {"ζ = 0": [0, 0, 0, 23, 24, 29, 41, 44, 44, 46, 48, 49, 52, 53, 54, 55, 57, 63, 63, 63, 75, 79, 85, 87, 88, 90, 91, 92, 99, 100, 104, 110, 115, 117, 126, 129, 132, 132, 133, 134, 140, 141, 150, 151, 167, 167, 168, 170, 172, 172, 174, 175, 204, 205, 211, 211, 236, 242, 255, 258], "ζ = 1/4*": [8, 8, 14, 21, 22, 29, 41, 42, 43, 43, 48, 50, 51, 53, 54, 56, 59, 63, 63, 63, 76, 79, 85, 87, 88, 89, 91, 92, 99, 100, 105, 109, 115, 116, 126, 129, 132, 132, 133, 134, 140, 141, 151, 151, 167, 167, 169, 169, 172, 172, 175, 175, 204, 205, 211, 211, 238, 242, 255, 258], "ζ = 1/2": [15, 15, 16, 16, 25, 25, 39, 39, 42, 42, 49, 49, 53, 53, 55, 55, 61, 61, 63, 63, 77, 77, 86, 86, 87, 87, 92, 92, 100, 100, 107, 107, 115, 115, 128, 128, 132, 132, 133, 133, 141, 141, 151, 151, 167, 167, 169, 169, 172, 172, 175, 175, 204, 204, 211, 211, 240, 240, 256, 256]}}, "density_of_states": {"bin_width_cm-1": 20, "percent_of_modes": [1, 8, 13, 11, 15, 9, 9, 11, 6, 5, 5, 3, 3]}, "mean_frequency_cm-1": 115, "mean_frequency_by_element_cm-1": {"Sc": 187, "Sb": 96, "Te": 98}, "debye_temperature_of_the_mean_frequency_K": 221, "widest_gap_cm-1": 0, "zero_point_energy_meV_per_atom": 21.4, "vibrational_free_energy_meV_per_atom": {"50 K": 20, "100 K": 13, "200 K": -16, "298 K": -56, "600 K": -224, "1000 K": -506}, "vibrational_entropy_J_per_K_mol_atoms": {"50 K": 8.4, "100 K": 19.5, "200 K": 34.5, "298 K": 44.0, "600 K": 61.1, "1000 K": 73.8}, "isochoric_heat_capacity_J_per_K_mol_atoms": {"50 K": 12.2, "100 K": 19.5, "200 K": 23.3, "298 K": 24.2, "600 K": 24.7, "1000 K": 24.9}, "isochoric_specific_heat_at_298_K_J_per_g_K": 0.22, "mean_on_site_force_constant_N_per_m": {"Sc": 101, "Sb": 86, "Te": 86}, "rms_displacement_along_one_axis_at_298_K_Å": {"Sc": 0.116, "Sb": 0.151, "Te": 0.122}, "rms_displacement_along_one_axis_at_0_K_Å": {"Sc": 0.05, "Sb": 0.047, "Te": 0.042}, "rms_displacement_by_axis_at_298_K_Å": {"Sc": {"a": 0.12, "b": 0.104, "c": 0.123}, "Sb": {"a": 0.143, "b": 0.12, "c": 0.182}, "Te": {"a": 0.136, "b": 0.105, "c": 0.124}}}, "structure": {"cell": {"a": 10.54, "b": 4.187, "c": 14.708}, "sites": [["Sc", "4c", 0.1518, 0.25, 0.0357], ["Sb", "4c", 0.047, 0.25, 0.6447], ["Te", "4c", 0.1666, 0.25, 0.4688], ["Te", "4c", 0.2885, 0.25, 0.2102], ["Te", "4c", 0.4944, 0.25, 0.6212]], "relaxed_in": "r²SCAN+rVV10", "starting_structure": "a calculated one from the Alexandria database"}, "ground_state": {"method": "r²SCAN+rVV10", "program": "dft", "energy_above_hull_meV_per_atom": 21, "magnetic_order": "none"}, "notes_on_the_results": {"notes": ["The zone's boundary is listed only where a wave doubles the cell. The softest mode there has 69% of its kinetic energy on Te and 23% on Sb, and moves the atoms mostly along a.", "The spectrum has no gap wider than 6 cm⁻¹.", "The displacements are rough, since they rest on long waves that slide layers, chains or molecules past one another.", "The remaining notes are on the crystal's structure and ground state.", "The ground state's band edges weren't searched for again with spin–orbit coupling, so its gap with that may be too wide."]}, "run_times": {"this_property": ["r²SCAN+rVV10 single point, 83 runs: from 26 s (20 atoms, 96 k-points) to 2.0 min (40 atoms, 48 k-points) on 16 vCPUs (AMD EPYC), summing to 2.0 h.", "r²SCAN DFPT permittivity and Born charges with their ground state (20 atoms, 48 k-points, 180-point k-mesh for the density and further k-points of its own for the field's response): 9.1 min on 16 vCPUs (AMD EPYC).", "phonopy, phonon spectrum and thermal properties from given force constants (20 atoms): 5 s on 4 vCPUs (Intel Xeon).", "phonopy, phonon density of states from given force constants (20 atoms): 2 s on 4 vCPUs (Intel Xeon).", "phonopy, phonon dispersion from given force constants (20 atoms): 2 s on 4 vCPUs (Intel Xeon).", "Together these used 34 vCPU-hours."]}}